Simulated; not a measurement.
{"material": "amorphous Al₂O₃ on GaP", "family": "amorphous insulators on silicon, germanium and other cubic channels", "design": {"channel": "GaP", "host": "Al", "guest": null, "share": 0.5, "nitrogen": 0}, "what": "one periodic stack of amorphous Al₂O₃ and GaP(001), with two interfaces", "formula": "Al58Ga48O99P40", "method": "A stack is periodic, with two abrupt interfaces on GaP(001), and has no native oxide, interlayer, hydrogen or fixed charge. Both of the channel's faces end in Ga. The insulator has just enough extra anions to take the electrons of the faces' cut bonds. The insulator was melted and quenched between the faces by the learned potential PET-MAD, with every mass set to 25 u, under restraints that keep the channel whole, its back bonds free of anions, the anions apart and the film unpolarised. Then r²SCAN relaxed it for up to about eight steps at one k-point, with the channel's inner planes held, and lined up the two sides by the potentials at their atoms. The insulator's edges are medians over 6 cells of the glass alone, which PET-MAD quenched and r²SCAN relaxed. They are from PBE0 with 1/ε∞ of exact exchange, in one snapshot of PET-MAD's zero-point and 300 K vibrations. The channel's edges are HSE06's at r²SCAN's lattice, with the valence edge raised as spin–orbit coupling raises r²SCAN's. The code is our DFT code, but for the channel's lattice and spin–orbit shift and the glass's ε∞, which are VASP's.", "check_against_measurements": {"summary": "This method failed its check, against internal photoemission from one group on 12 channels and photoemission from seven groups on silicon. Between channels, a change in the insulator's conduction edge over the channel's valence edge was 0.68 eV off (root mean square), where 0.5 was allowed and predicting no change gives 0.70. A change of insulator was 0.69 eV off for electrons, against 0.64, and 0.87 for holes, against 0.92. Without silica, both were about twice as far off as predicting no change. Against internal photoemission, the conduction edges of insulators other than silica lay 0.5 eV too low on silicon, on average, and 0.5 eV too high on germanium. Barriers for holes were 0.7 eV too high on average, and Al₂O₃'s and HfO₂'s on silicon 0.9 to 2.3 eV too high. Nine of the alloy channels weren't compared, SiGe among them. The channel's gap, which the barrier for electrons subtracts, is unchecked, as are the density, the permittivity and the bonds.", "properties": {}}, "caveats": ["The potential feels no long-range field, and it sets where the ions near the interface end up, and so the interface's dipole. Melting eight pairs again in r²SCAN moved their mean barriers by up to 0.7 eV, and the standard errors leave that out.", "A stack has a gap if r²SCAN gives it over 0.3 eV at its one k-point. The others are averaged in, and the mean is unsound if they are the majority.", "By our own rule, a cell is partly crystallised if its cations' strongest Bragg peak is over half a perfect crystal's. Glassy ones have 0.15 to 0.4 of it, and some lie between.", "The hybrid's gaps of these glasses can miss those of real films by about 2 eV either way. Silica's is 9.9 eV against a measured 8.9 (Afanas'ev and Stesmans, 2000)."], "against_photoemission": "In this design's mean, the insulator's conduction edge over the channel's valence edge is within 0.1 eV of one group's measured value, and the barrier for holes is 1.12 eV above what follows from that group's gap of the insulator.", "this_stack": {"electron_barrier_ev": 1.629, "hole_barrier_ev": 3.384, "r2scan_gap_at_one_k_point_ev": 2.247}, "mean_of_all_stacks": {"electron_barrier_ev": 1.898, "hole_barrier_ev": 3.115, "percent_with_a_gap": 100.0}, "partly_crystallised": false, "strongest_bragg_peak_of_the_cations": 0.2, "mean_atom_of_the_channel_faces": {"bonds_to_insulator_anions": 2.062, "bonds_to_insulator_cations": 0.25, "bonds_along_the_face": 0.0, "share_with_under_four_bonds": 0.0}, "largest_force_left_ev_angstrom": 0.098, "quench_ps": 13.8, "structure_from_learned_potential": {"lattice_angstrom": [[10.9, 0.0, 0.0], [0.0, 10.9, 0.0], [0.0, 0.0, 32.66]], "sites_fractional": [["Ga", 0.9731, 0.9772, 0.4234], ["Ga", 0.2798, 0.2669, 0.4224], ["Ga", 0.9888, 0.447, 0.4214], ["Ga", 0.2538, 0.7618, 0.4218], ["Ga", 0.4847, 0.9584, 0.4168], ["Ga", 0.7343, 0.2571, 0.4135], ["Ga", 0.5004, 0.4744, 0.4156], ["Ga", 0.7684, 0.7444, 0.4058], ["P", 0.1345, 0.3627, 0.3773], ["P", 0.3816, 0.1189, 0.3794], ["P", 0.1229, 0.8793, 0.3792], ["P", 0.3783, 0.6265, 0.3807], ["P", 0.6205, 0.3738, 0.3685], ["P", 0.8713, 0.1214, 0.3794], ["P", 0.6252, 0.8653, 0.3714], ["P", 0.8939, 0.6073, 0.3743], ["Ga", 0.0007, 0.2439, 0.3353], ["Ga", 0.2487, 0.0023, 0.3361], ["Ga", 0.005, 0.7505, 0.3348], ["Ga", 0.2493, 0.5015, 0.3361], ["Ga", 0.4947, 0.242, 0.3327], ["Ga", 0.75, 0.0031, 0.3337], ["Ga", 0.4953, 0.7422, 0.3327], ["Ga", 0.7537, 0.5023, 0.3325], ["P", 0.125, 0.125, 0.292], ["P", 0.375, 0.375, 0.292], ["P", 0.125, 0.625, 0.292], ["P", 0.375, 0.875, 0.292], ["P", 0.625, 0.125, 0.292], ["P", 0.875, 0.375, 0.292], ["P", 0.625, 0.625, 0.292], ["P", 0.875, 0.875, 0.292], ["Ga", 0.0, 0.0, 0.2503], ["Ga", 0.25, 0.25, 0.2503], ["Ga", 0.0, 0.5, 0.2503], ["Ga", 0.25, 0.75, 0.2503], ["Ga", 0.5, 0.0, 0.2503], ["Ga", 0.75, 0.25, 0.2503], ["Ga", 0.5, 0.5, 0.2503], ["Ga", 0.75, 0.75, 0.2503], ["P", 0.125, 0.375, 0.2086], ["P", 0.375, 0.125, 0.2086], ["P", 0.125, 0.875, 0.2086], ["P", 0.375, 0.625, 0.2086], ["P", 0.625, 0.375, 0.2086], ["P", 0.875, 0.125, 0.2086], ["P", 0.625, 0.875, 0.2086], ["P", 0.875, 0.625, 0.2086], ["Ga", 0.0, 0.25, 0.1669], ["Ga", 0.25, 0.0, 0.1669], ["Ga", 0.0, 0.75, 0.1669], ["Ga", 0.25, 0.5, 0.1669], ["Ga", 0.5, 0.25, 0.1669], ["Ga", 0.75, 0.0, 0.1669], ["Ga", 0.5, 0.75, 0.1669], ["Ga", 0.75, 0.5, 0.1669], ["P", 0.125, 0.125, 0.1252], ["P", 0.375, 0.375, 0.1252], ["P", 0.125, 0.625, 0.1252], ["P", 0.375, 0.875, 0.1252], ["P", 0.625, 0.125, 0.1252], ["P", 0.875, 0.375, 0.1252], ["P", 0.625, 0.625, 0.1252], ["P", 0.875, 0.875, 0.1252], ["Ga", 0.9964, 0.0059, 0.0837], ["Ga", 0.2507, 0.2558, 0.0803], ["Ga", 0.0042, 0.5004, 0.0805], ["Ga", 0.2408, 0.7563, 0.0856], ["Ga", 0.4997, 0.0051, 0.0839], ["Ga", 0.7518, 0.2481, 0.0821], ["Ga", 0.5039, 0.4959, 0.0829], ["Ga", 0.7511, 0.7452, 0.0826], ["P", 0.1273, 0.38, 0.0354], ["P", 0.3934, 0.1396, 0.0405], ["P", 0.1178, 0.8811, 0.0423], ["P", 0.3722, 0.6333, 0.0485], ["P", 0.6268, 0.3665, 0.0384], ["P", 0.8777, 0.1254, 0.0386], ["P", 0.6248, 0.8757, 0.0437], ["P", 0.8752, 0.6242, 0.0371], ["Ga", 0.9845, 0.261, 0.993], ["Ga", 0.2488, 0.0199, 0.0088], ["Ga", 0.9768, 0.7804, 0.999], ["Ga", 0.2679, 0.5182, 0.0011], ["Ga", 0.555, 0.2125, 0.9898], ["Ga", 0.749, 0.9915, 0.9999], ["Ga", 0.4639, 0.7827, 0.0097], ["Ga", 0.7576, 0.4802, 0.9972], ["O", 0.7152, 0.7086, 0.8101], ["Al", 0.0848, 0.1848, 0.75], ["Al", 0.603, 0.0761, 0.4844], ["O", 0.621, 0.1769, 0.4447], ["Al", 0.9734, 0.5957, 0.8599], ["O", 0.9802, 0.6613, 0.6703], ["O", 0.9466, 0.0254, 0.5606], ["Al", 0.3905, 0.3691, 0.9321], ["O", 0.4561, 0.0503, 0.5122], ["Al", 0.7039, 0.6433, 0.7067], ["O", 0.2319, 0.3383, 0.9225], ["O", 0.8623, 0.3771, 0.9678], ["O", 0.0857, 0.5712, 0.5399], ["Al", 0.5045, 0.5821, 0.937], ["Al", 0.1581, 0.701, 0.9231], ["O", 0.6698, 0.6468, 0.5919], ["Al", 0.5576, 0.6048, 0.6266], ["O", 0.9658, 0.7557, 0.8373], ["O", 0.2149, 0.5102, 0.6804], ["Al", 0.7278, 0.5712, 0.9077], ["O", 0.8218, 0.2104, 0.5785], ["O", 0.5985, 0.647, 0.8884], ["Al", 0.1821, 0.9265, 0.7215], ["Al", 0.4772, 0.4075, 0.4956], ["O", 0.9936, 0.4221, 0.8816], ["Al", 0.6371, 0.287, 0.8903], ["O", 0.2198, 0.0894, 0.9025], ["Al", 0.8976, 0.7589, 0.4881], ["Al", 0.5495, 0.9837, 0.6161], ["O", 0.4912, 0.8179, 0.8233], ["Al", 0.4291, 0.8297, 0.774], ["O", 0.7437, 0.0427, 0.7401], ["O", 0.8882, 0.9387, 0.8881], ["Al", 0.6776, 0.7766, 0.5634], ["O", 0.8957, 0.0282, 0.8185], ["O", 0.8489, 0.6216, 0.7412], ["O", 0.3598, 0.0209, 0.8301], ["Al", 0.1582, 0.4383, 0.8844], ["O", 0.5313, 0.8635, 0.7326], ["O", 0.886, 0.5983, 0.487], ["O", 0.7696, 0.8042, 0.5179], ["Al", 0.6242, 0.418, 0.6878], ["Al", 0.9098, 0.4641, 0.7614], ["Al", 0.9287, 0.7551, 0.7142], ["O", 0.8789, 0.8338, 0.4398], ["O", 0.6462, 0.0243, 0.8489], ["O", 0.2973, 0.9148, 0.761], ["O", 0.7685, 0.7975, 0.7], ["O", 0.9997, 0.2311, 0.935], ["O", 0.525, 0.3132, 0.8542], ["O", 0.1005, 0.7913, 0.711], ["O", 0.1989, 0.6091, 0.9625], ["Al", 0.04, 0.9675, 0.5192], ["Al", 0.1124, 0.5531, 0.5939], ["Al", 0.9086, 0.5185, 0.6594], ["O", 0.963, 0.4389, 0.7036], ["O", 0.2358, 0.4456, 0.5989], ["Al", 0.5832, 0.684, 0.8358], ["O", 0.0969, 0.1861, 0.6187], ["Al", 0.1959, 0.1614, 0.6627], ["O", 0.4141, 0.4695, 0.9735], ["Al", 0.8837, 0.3289, 0.9114], ["Al", 0.4503, 0.7521, 0.7017], ["O", 0.4941, 0.4609, 0.6502], ["Al", 0.1553, 0.1899, 0.9337], ["O", 0.0873, 0.2549, 0.5465], ["O", 0.3572, 0.9047, 0.9847], ["O", 0.598, 0.4664, 0.4657], ["Al", 0.7542, 0.5053, 0.4707], ["O", 0.2137, 0.0154, 0.6793], ["O", 0.4041, 0.6818, 0.7493], ["O", 0.3147, 0.2257, 0.5526], ["O", 0.2531, 0.8207, 0.906], ["O", 0.1283, 0.6018, 0.8812], ["Al", 0.6671, 0.9309, 0.7088], ["O", 0.1568, 0.1396, 0.9843], ["Al", 0.1514, 0.6825, 0.6722], ["Al", 0.3283, 0.7731, 0.6186], ["O", 0.6871, 0.6721, 0.4509], ["Al", 0.4666, 0.1718, 0.5514], ["O", 0.6517, 0.0914, 0.9707], ["O", 0.5671, 0.69, 0.6726], ["O", 0.86, 0.6585, 0.9006], ["O", 0.4211, 0.651, 0.5978], ["O", 0.4381, 0.9499, 0.8978], ["O", 0.8211, 0.4003, 0.4334], ["O", 0.603, 0.9296, 0.4616], ["Al", 0.8646, 0.7064, 0.7942], ["O", 0.17, 0.6764, 0.4592], ["O", 0.0522, 0.4173, 0.4711], ["O", 0.7185, 0.1141, 0.5195], ["O", 0.9294, 0.1601, 0.7412], ["O", 0.6887, 0.9257, 0.5841], ["O", 0.6601, 0.5588, 0.9572], ["O", 0.4942, 0.557, 0.8164], ["Al", 0.7752, 0.2218, 0.735], ["Al", 0.8934, 0.0087, 0.764], ["Al", 0.2374, 0.3538, 0.791], ["O", 0.9926, 0.0334, 0.4745], ["Al", 0.8858, 0.8136, 0.9217], ["O", 0.6051, 0.9793, 0.664], ["O", 0.1431, 0.9509, 0.8383], ["O", 0.3955, 0.3735, 0.4475], ["Al", 0.7277, 0.2758, 0.5367], ["O", 0.4156, 0.8986, 0.604], ["O", 0.3583, 0.8821, 0.4516], ["Al", 0.2273, 0.0267, 0.7973], ["O", 0.5578, 0.2952, 0.5279], ["O", 0.232, 0.185, 0.4659], ["Al", 0.9719, 0.4765, 0.5115], ["O", 0.8353, 0.8641, 0.9716], ["O", 0.0292, 0.7775, 0.9435], ["O", 0.5244, 0.2756, 0.9356], ["O", 0.7426, 0.4167, 0.8956], ["O", 0.0947, 0.018, 0.7569], ["Al", 0.3862, 0.8535, 0.9349], ["O", 0.2625, 0.4082, 0.8417], ["O", 0.0312, 0.8059, 0.5152], ["O", 0.148, 0.2513, 0.7043], ["O", 0.8108, 0.4031, 0.517], ["O", 0.3146, 0.7551, 0.6728], ["O", 0.2972, 0.7711, 0.5284], ["Al", 0.2116, 0.2846, 0.5911], ["O", 0.1757, 0.6932, 0.6159], ["Al", 0.9882, 0.9127, 0.8433], ["O", 0.5944, 0.5253, 0.7296], ["O", 0.2045, 0.1929, 0.7882], ["O", 0.1993, 0.009, 0.5236], ["O", 0.6765, 0.2746, 0.6969], ["O", 0.804, 0.349, 0.7661], ["Al", 0.7929, 0.0564, 0.8623], ["O", 0.7823, 0.2005, 0.8883], ["Al", 0.4313, 0.4381, 0.8475], ["O", 0.9315, 0.5527, 0.8085], ["Al", 0.4216, 0.6644, 0.543], ["Al", 0.3363, 0.9281, 0.5057], ["O", 0.4696, 0.7291, 0.9543], ["O", 0.9112, 0.8432, 0.7619], ["O", 0.5466, 0.7582, 0.5271], ["Al", 0.2698, 0.9676, 0.8757], ["O", 0.4074, 0.524, 0.5213], ["O", 0.5536, 0.1251, 0.591], ["Al", 0.4642, 0.5342, 0.7632], ["Al", 0.5029, 0.9672, 0.8494], ["Al", 0.1561, 0.6959, 0.5108], ["O", 0.7436, 0.5243, 0.6681], ["Al", 0.2003, 0.1768, 0.5156], ["Al", 0.6386, 0.7886, 0.4841], ["O", 0.4192, 0.4948, 0.8987], ["O", 0.3623, 0.4124, 0.7646], ["Al", 0.1182, 0.4099, 0.7104], ["O", 0.9829, 0.482, 0.6136], ["Al", 0.3285, 0.4298, 0.6457], ["Al", 0.9834, 0.1785, 0.58], ["O", 0.3027, 0.2678, 0.6401], ["O", 0.0969, 0.3954, 0.7647], ["Al", 0.7782, 0.0486, 0.565]]}, "structure_after_r2scan": {"lattice_angstrom": [[10.9, 0.0, 0.0], [0.0, 10.9, 0.0], [0.0, 0.0, 32.66]], "sites_fractional": [["Ga", 0.971, 0.9798, 0.4241], ["Ga", 0.2777, 0.2686, 0.4228], ["Ga", 0.9864, 0.4508, 0.4219], ["Ga", 0.2511, 0.7632, 0.4223], ["Ga", 0.4805, 0.9588, 0.4171], ["Ga", 0.7327, 0.2603, 0.4141], ["Ga", 0.4977, 0.4762, 0.4161], ["Ga", 0.7658, 0.7471, 0.4065], ["P", 0.1328, 0.3651, 0.3778], ["P", 0.3806, 0.1204, 0.3799], ["P", 0.1211, 0.8812, 0.3796], ["P", 0.3772, 0.6283, 0.3813], ["P", 0.6187, 0.3759, 0.3688], ["P", 0.87, 0.1236, 0.38], ["P", 0.623, 0.8675, 0.3719], ["P", 0.8921, 0.6095, 0.375], ["Ga", 0.0006, 0.2448, 0.3355], ["Ga", 0.2484, 0.0025, 0.3362], ["Ga", 0.0045, 0.751, 0.3349], ["Ga", 0.2493, 0.5017, 0.3361], ["Ga", 0.4946, 0.2421, 0.3328], ["Ga", 0.7502, 0.0038, 0.3339], ["Ga", 0.4954, 0.7426, 0.3328], ["Ga", 0.7535, 0.5028, 0.3326], ["P", 0.125, 0.125, 0.292], ["P", 0.375, 0.375, 0.292], ["P", 0.125, 0.625, 0.292], ["P", 0.375, 0.875, 0.292], ["P", 0.625, 0.125, 0.292], ["P", 0.875, 0.375, 0.292], ["P", 0.625, 0.625, 0.292], ["P", 0.875, 0.875, 0.292], ["Ga", 0.0, 0.0, 0.2503], ["Ga", 0.25, 0.25, 0.2503], ["Ga", 0.0, 0.5, 0.2503], ["Ga", 0.25, 0.75, 0.2503], ["Ga", 0.5, 0.0, 0.2503], ["Ga", 0.75, 0.25, 0.2503], ["Ga", 0.5, 0.5, 0.2503], ["Ga", 0.75, 0.75, 0.2503], ["P", 0.125, 0.375, 0.2086], ["P", 0.375, 0.125, 0.2086], ["P", 0.125, 0.875, 0.2086], ["P", 0.375, 0.625, 0.2086], ["P", 0.625, 0.375, 0.2086], ["P", 0.875, 0.125, 0.2086], ["P", 0.625, 0.875, 0.2086], ["P", 0.875, 0.625, 0.2086], ["Ga", 0.0, 0.25, 0.1669], ["Ga", 0.25, 0.0, 0.1669], ["Ga", 0.0, 0.75, 0.1669], ["Ga", 0.25, 0.5, 0.1669], ["Ga", 0.5, 0.25, 0.1669], ["Ga", 0.75, 0.0, 0.1669], ["Ga", 0.5, 0.75, 0.1669], ["Ga", 0.75, 0.5, 0.1669], ["P", 0.125, 0.125, 0.1252], ["P", 0.375, 0.375, 0.1252], ["P", 0.125, 0.625, 0.1252], ["P", 0.375, 0.875, 0.1252], ["P", 0.625, 0.125, 0.1252], ["P", 0.875, 0.375, 0.1252], ["P", 0.625, 0.625, 0.1252], ["P", 0.875, 0.875, 0.1252], ["Ga", 0.9963, 0.0055, 0.0836], ["Ga", 0.2498, 0.2557, 0.0804], ["Ga", 0.0027, 0.5011, 0.0805], ["Ga", 0.2406, 0.7564, 0.0855], ["Ga", 0.4998, 0.0045, 0.0838], ["Ga", 0.7513, 0.2483, 0.0819], ["Ga", 0.5035, 0.4959, 0.083], ["Ga", 0.7508, 0.7455, 0.0826], ["P", 0.1255, 0.38, 0.0355], ["P", 0.3927, 0.1398, 0.0407], ["P", 0.117, 0.8803, 0.0417], ["P", 0.3716, 0.6325, 0.0485], ["P", 0.6247, 0.3667, 0.0384], ["P", 0.8771, 0.1253, 0.0385], ["P", 0.623, 0.8744, 0.0435], ["P", 0.8734, 0.6245, 0.0368], ["Ga", 0.9816, 0.2625, 0.9929], ["Ga", 0.2471, 0.0207, 0.0088], ["Ga", 0.9744, 0.7803, 0.9985], ["Ga", 0.2653, 0.5179, 0.0011], ["Ga", 0.5521, 0.2131, 0.9902], ["Ga", 0.7472, 0.9914, 0.0003], ["Ga", 0.4613, 0.7827, 0.0093], ["Ga", 0.755, 0.4809, 0.997], ["O", 0.7099, 0.7093, 0.8111], ["Al", 0.0785, 0.1944, 0.7513], ["Al", 0.5979, 0.0796, 0.4843], ["O", 0.6184, 0.1821, 0.4454], ["Al", 0.9684, 0.5938, 0.8591], ["O", 0.9713, 0.6646, 0.671], ["O", 0.9407, 0.0292, 0.5612], ["Al", 0.3863, 0.3678, 0.9321], ["O", 0.4511, 0.0546, 0.5125], ["Al", 0.6947, 0.6474, 0.7061], ["O", 0.2273, 0.3377, 0.9222], ["O", 0.8596, 0.3771, 0.968], ["O", 0.0791, 0.5744, 0.5403], ["Al", 0.5005, 0.5809, 0.937], ["Al", 0.1536, 0.6987, 0.9227], ["O", 0.6618, 0.6518, 0.5928], ["Al", 0.5481, 0.6092, 0.6268], ["O", 0.961, 0.7548, 0.837], ["O", 0.2067, 0.5128, 0.681], ["Al", 0.7231, 0.5703, 0.9075], ["O", 0.815, 0.2143, 0.5791], ["O", 0.593, 0.6447, 0.8881], ["Al", 0.1732, 0.9312, 0.7214], ["Al", 0.4726, 0.4117, 0.496], ["O", 0.989, 0.4203, 0.8809], ["Al", 0.6332, 0.2861, 0.8904], ["O", 0.2135, 0.0865, 0.9028], ["Al", 0.8924, 0.762, 0.4886], ["Al", 0.5418, 0.9883, 0.6164], ["O", 0.4846, 0.8173, 0.8233], ["Al", 0.4208, 0.832, 0.7742], ["O", 0.7389, 0.0458, 0.74], ["O", 0.8814, 0.9367, 0.8878], ["Al", 0.6717, 0.781, 0.5639], ["O", 0.8898, 0.0294, 0.8188], ["O", 0.8369, 0.6262, 0.7412], ["O", 0.3535, 0.0186, 0.8299], ["Al", 0.1535, 0.4367, 0.8838], ["O", 0.5231, 0.8678, 0.733], ["O", 0.8815, 0.6015, 0.4875], ["O", 0.7644, 0.8073, 0.5186], ["Al", 0.6173, 0.4202, 0.6877], ["Al", 0.8914, 0.4687, 0.7607], ["Al", 0.9192, 0.7596, 0.7142], ["O", 0.8763, 0.8366, 0.4405], ["O", 0.6401, 0.0234, 0.8495], ["O", 0.2876, 0.915, 0.7608], ["O", 0.7597, 0.8019, 0.6997], ["O", 0.9958, 0.2301, 0.9352], ["O", 0.5226, 0.3139, 0.8539], ["O", 0.0906, 0.7966, 0.7109], ["O", 0.1955, 0.6098, 0.9627], ["Al", 0.0349, 0.9702, 0.52], ["Al", 0.1049, 0.5565, 0.5942], ["Al", 0.902, 0.521, 0.6604], ["O", 0.9563, 0.4452, 0.7058], ["O", 0.2283, 0.4495, 0.5992], ["Al", 0.5768, 0.6835, 0.8358], ["O", 0.0899, 0.1899, 0.6187], ["Al", 0.1891, 0.1641, 0.6623], ["O", 0.411, 0.4681, 0.9736], ["Al", 0.8799, 0.3281, 0.9114], ["Al", 0.442, 0.7564, 0.7019], ["O", 0.4862, 0.4646, 0.6503], ["Al", 0.1515, 0.1892, 0.9338], ["O", 0.0816, 0.259, 0.5467], ["O", 0.355, 0.9046, 0.9848], ["O", 0.594, 0.47, 0.4664], ["Al", 0.7502, 0.509, 0.4705], ["O", 0.2061, 0.0178, 0.6788], ["O", 0.3978, 0.6842, 0.7494], ["O", 0.3082, 0.2288, 0.5529], ["O", 0.2479, 0.8191, 0.9057], ["O", 0.1236, 0.6001, 0.8808], ["Al", 0.659, 0.9352, 0.709], ["O", 0.1571, 0.1422, 0.9847], ["Al", 0.1424, 0.6867, 0.6726], ["Al", 0.3196, 0.7775, 0.6189], ["O", 0.6835, 0.6754, 0.4516], ["Al", 0.4605, 0.176, 0.5516], ["O", 0.6503, 0.0931, 0.9717], ["O", 0.5582, 0.6938, 0.6728], ["O", 0.8561, 0.6567, 0.9004], ["O", 0.4123, 0.6555, 0.5982], ["O", 0.4321, 0.9492, 0.8978], ["O", 0.8176, 0.4048, 0.4334], ["O", 0.5987, 0.9327, 0.4621], ["Al", 0.8582, 0.7085, 0.7943], ["O", 0.1647, 0.68, 0.4597], ["O", 0.0474, 0.418, 0.4718], ["O", 0.7121, 0.1173, 0.52], ["O", 0.9222, 0.1668, 0.7426], ["O", 0.6821, 0.9303, 0.5848], ["O", 0.6564, 0.5594, 0.9572], ["O", 0.4877, 0.5572, 0.8161], ["Al", 0.7666, 0.2235, 0.7352], ["Al", 0.8902, 0.0134, 0.7641], ["Al", 0.2372, 0.3503, 0.7909], ["O", 0.9878, 0.0368, 0.4754], ["Al", 0.8812, 0.812, 0.9218], ["O", 0.5975, 0.9837, 0.6644], ["O", 0.136, 0.9507, 0.8382], ["O", 0.3915, 0.3771, 0.448], ["Al", 0.722, 0.2792, 0.5367], ["O", 0.4082, 0.9023, 0.6049], ["O", 0.3539, 0.8852, 0.4524], ["Al", 0.2201, 0.0262, 0.7973], ["O", 0.5525, 0.2999, 0.5288], ["O", 0.2285, 0.1851, 0.4658], ["Al", 0.9662, 0.4791, 0.5116], ["O", 0.8326, 0.8629, 0.9719], ["O", 0.0253, 0.7762, 0.943], ["O", 0.521, 0.2751, 0.9356], ["O", 0.7384, 0.4155, 0.8962], ["O", 0.0858, 0.0234, 0.757], ["Al", 0.3808, 0.8521, 0.9348], ["O", 0.26, 0.4072, 0.8414], ["O", 0.0256, 0.8086, 0.5161], ["O", 0.1383, 0.2527, 0.7036], ["O", 0.8061, 0.4062, 0.5176], ["O", 0.3061, 0.7585, 0.6732], ["O", 0.2906, 0.7754, 0.5292], ["Al", 0.2048, 0.2883, 0.591], ["O", 0.167, 0.6971, 0.6164], ["Al", 0.9811, 0.9119, 0.843], ["O", 0.5872, 0.5279, 0.7293], ["O", 0.2046, 0.1904, 0.7884], ["O", 0.1939, 0.0129, 0.5243], ["O", 0.6706, 0.2765, 0.6962], ["O", 0.7879, 0.3526, 0.7659], ["Al", 0.7871, 0.0558, 0.8626], ["O", 0.7781, 0.1992, 0.8888], ["Al", 0.428, 0.438, 0.8477], ["O", 0.9258, 0.5534, 0.8073], ["Al", 0.4152, 0.669, 0.5433], ["Al", 0.3305, 0.9331, 0.5058], ["O", 0.4652, 0.728, 0.954], ["O", 0.9039, 0.8463, 0.7622], ["O", 0.5412, 0.762, 0.5277], ["Al", 0.2637, 0.9658, 0.8755], ["O", 0.403, 0.5281, 0.5219], ["O", 0.5449, 0.1294, 0.5918], ["Al", 0.4574, 0.5361, 0.7628], ["Al", 0.4967, 0.9666, 0.8496], ["Al", 0.1501, 0.6989, 0.5113], ["O", 0.7371, 0.5265, 0.6685], ["Al", 0.1942, 0.1806, 0.5154], ["Al", 0.6337, 0.7917, 0.4845], ["O", 0.4145, 0.4938, 0.8988], ["O", 0.3561, 0.4142, 0.763], ["Al", 0.1115, 0.4109, 0.7112], ["O", 0.9771, 0.4844, 0.6149], ["Al", 0.3203, 0.4336, 0.6458], ["Al", 0.9769, 0.183, 0.5799], ["O", 0.2955, 0.2717, 0.6402], ["O", 0.0939, 0.382, 0.7652], ["Al", 0.7724, 0.0523, 0.5654]]}, "definitions": "The barrier for holes is the channel's valence edge less the insulator's, and that for electrons is the insulator's conduction edge less the channel's. By our own rule, the glass's valence edge passes over one filled level for every 20 anions, which in oxides usually puts it 0.2 to 0.7 eV under the highest, and with nitrogen can put it further. Its conduction edge passes over up to as many empty levels that are spread over fewer than ten atoms.", "run_times": ["r²SCAN and HSE06 on the channel's crystal in our DFT code (8 atoms): 15 s on 16 vCPUs (AMD EPYC).", "melt, quench and vibrations of the glass with PET-MAD, 6 runs (125 atoms): 1,840 to 2,189 s each on 4 vCPUs (Intel Xeon).", "r²SCAN relaxation of the glass in our DFT code, 6 runs (125 atoms): 111 to 282 s each on 16 vCPUs (AMD EPYC, Intel Xeon).", "levels of the glass in our DFT code, once with HSE06 and twice with dielectric-dependent PBE0, 6 runs (125 atoms): 141 to 354 s each on 16 vCPUs (AMD EPYC, Intel Xeon).", "melt and quench of the insulator on the channel with PET-MAD, 10 runs (245 atoms): 577 to 1,323 s each on 16 vCPUs (AMD EPYC, Intel Xeon).", "r²SCAN relaxation of the stack in our DFT code, 10 runs (245 atoms): 90 to 177 s each on 16 vCPUs (AMD EPYC)."]}